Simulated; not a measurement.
{"formula": "Ba2CuGe2O7", "space_group": "P-42_1m", "property": "electronic permittivity and Born charges", "method": {"name": "HSE06 perturbation theory, with the ions held, on the structure from r²SCAN, in its magnetic order", "program": "dft", "known_error": "In our tests of HSE06 on 15 magnetic insulators, beside four in which it gave no value or didn't finish, the electronic permittivity was typically 6% from the measured one, and no crystal's mean error was much over 10%, except in two compounds of Eu, whose values were 20 and 51% too high."}, "notes": ["The indices and the reflectance, at normal incidence, hold well below the gap and above the vibrations, and the polarisability is by Clausius and Mossotti's relation. A single permittivity is a mean over directions, and the single index and the reflectance follow from the mean electronic permittivity. The principal indices are listed lowest first, and the birefringence is their spread.", "Tensors have x along a and y in the plane of a and b, and a Born tensor is that of the atom at its site's listed position, with a row for each direction of the field. An element's sites are numbered in the structure's order.", "The structure's stability wasn't tested in HSE06.", "The remaining notes are on the crystal's structure and ground state.", "r²SCAN can choose the wrong magnetic order, or give one to a crystal that really has none."], "caution": "Some of these results are doubtful; see the notes after them.", "values": {"electronic_permittivity": 3.1, "refractive_index": 1.76, "principal_refractive_indices": [1.731, 1.776, 1.776], "birefringence": 0.045, "reflectance_below_the_gap": 0.076, "electronic_polarisability_Å3_per_formula_unit": 19.3, "electronic_permittivity_tensor": [[3.15, 0, 0], [0, 3.15, 0], [0, 0, 3.0]], "born_charges_e": [{"site": "Ba", "mean": 2.65, "tensor": [[2.58, 0.38, -0.05], [0.38, 2.58, -0.05], [-0.01, -0.01, 2.78]]}, {"site": "Cu", "mean": 2.23, "tensor": [[2.7, 0.01, 0], [-0.01, 2.7, 0], [0, 0, 1.3]]}, {"site": "Ge", "mean": 3.12, "tensor": [[3.2, 0.02, -0.03], [0.02, 3.2, -0.03], [-0.01, -0.01, 2.96]]}, {"site": "O1", "mean": -2.12, "tensor": [[-2.32, 0.83, 0], [0.83, -2.32, 0], [0, 0, -1.74]]}, {"site": "O2", "mean": -1.89, "tensor": [[-1.71, -0.15, -0.01], [-0.15, -1.71, -0.01], [0, 0, -2.26]]}, {"site": "O3", "mean": -1.96, "tensor": [[-1.7, -0.44, 0.16], [-0.45, -2.56, 0.02], [0.12, 0.02, -1.63]]}]}, "structure": {"cell": {"a": 8.513, "c": 5.418}, "sites": [["Ba", "4e", 0.1664, 0.6664, 0.4922], ["Cu", "2a", 0, 0, 0], ["Ge", "4e", 0.3615, 0.8615, 0.0226], ["O", "2c", 0, 0.5, 0.8497], ["O", "4e", 0.3667, 0.8667, 0.7045], ["O", "8f", 0.0816, 0.1856, 0.8355]], "relaxed_in": "r²SCAN", "starting_structure": "a calculated one from the Materials Project"}, "ground_state": {"method": "r²SCAN", "program": "dft", "energy_above_hull_meV_per_atom": 29, "magnetic_order": "antiferromagnetic"}, "notes_on_the_results": {"notes": ["Where the gap without exact exchange is narrow or closed, as it is here, HSE06's electronic permittivity can be far off.", "The remaining notes are on the crystal's structure and ground state.", "In rougher runs, whose k-points may differ, another magnetic order has nearly the lowest one's energy, and a gap in r²SCAN that is about 0.3 eV narrower.", "Without a U, the gap in r²SCAN of a compound with moments on an open d shell can be several times too narrow."]}, "run_times": {"this_property": ["HSE06 single point (24 atoms, 24 k-points, spin-polarised): 87 s on 16 vCPUs (AMD EPYC).", "HSE06 DFPT permittivity and Born charges with their ground state (24 atoms, 24 k-points, spin-polarised): 27 min on 32 vCPUs (AMD EPYC).", "Together these used 15 vCPU-hours."]}}